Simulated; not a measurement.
{"formula": "RbAcSn2Br8", "space_group": "P-1", "property": "Bader charges", "method": {"name": "r²SCAN+rVV10, with Bader's analysis of the density", "program": "our DFT code", "known_error": "In our tests on over 100 crystals, our DFT code's and VASP's mean charges of an element differed by 0.01 e in the median, and by about 0.3 e at most, in perchlorates, where our DFT code's match a calculation with all the electrons."}, "notes": ["Sites are numbered by element in the order of the structure's list, and are given only where an element's atoms differ by 0.05 e or more.", "A Bader charge is not an oxidation state: in a salt it's usually smaller, and in an alloy it also counts how the atoms share the space.", "Our own script averages the atoms' charges, and gives any maximum of the density on a bond between two like atoms of a non-metal or metalloid to those atoms.", "The values leave out spin–orbit coupling.", "The remaining notes are on the crystal's structure and ground state.", "The gap of a halide in r²SCAN+rVV10 is typically 25 to 35% too narrow, by our tests."], "structure": {"cell": {"a": 6.604, "b": 7.211, "c": 9.681, "alpha": 84.17, "beta": 84.57, "gamma": 89.62}, "sites": [["Rb", "1a", 0, 0, 0], ["Ac", "1b", 0, 0, 0.5], ["Sn", "2i", 0.5151, 0.5036, 0.2396], ["Br", "2i", 0.2556, 0.8408, 0.2658], ["Br", "2i", 0.2559, 0.3586, 0.4752], ["Br", "2i", 0.2758, 0.8584, 0.7212], ["Br", "2i", 0.2498, 0.3877, 0.0722]], "relaxed_in": "r²SCAN+rVV10", "starting_structure": "a calculated one from the Alexandria database"}, "values": {"mean_charges_e": {"Rb": 0.85, "Ac": 2.18, "Sn": 1.21, "Br": -0.68}, "charges_of_unlike_sites_e": {"Br1": -0.71, "Br2": -0.67, "Br3": -0.71, "Br4": -0.63}, "mean_basin_volumes_Å3": {"Rb": 29.0, "Ac": 25.9, "Sn": 26.6, "Br": 41.5}}, "ground_state": {"method": "r²SCAN+rVV10", "program": "our DFT code", "energy_above_hull_meV_per_atom": 109, "magnetic_order": "none"}, "notes_on_the_results": {"notes": ["The basins leave out 4% of the cell, where the density is under 0.001 electrons per bohr³."]}, "run_times": {"this_property": ["Our DFT code, r²SCAN+rVV10 single point with Bader charges (12 atoms, 90 k-points): 35 s on 16 vCPUs (Intel Xeon)."]}}